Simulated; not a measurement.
{"formula": "NdBi3O4Br4", "space_group": "Amm2", "property": "relaxed structure and formation energy", "method": {"name": "r²SCAN+rVV10", "program": "Our DFT code, and our DFT code for spin–orbit coupling", "known_error": "On layered crystals in our tests, it missed measured formation enthalpies by 0.08 eV per atom and volumes by 1.9% on average. Its competing phases and elements may have used any of our builds. Put on one zero, their energies agreed within 0.13 meV per atom in nine of ten, but about one magnetic run in fifty ended in another state."}, "notes": ["A learned potential took the relaxation's first steps, and DFT finished it. No distortion of lower symmetry was looked for, except any that an order of spins or orbitals brings, so the crystal may be unstable against one.", "The values with spin–orbit coupling rest on a further run, with no atom moved. All the others leave it out. In our tests on four compounds of Pb, formation energies lay 0.12 eV per atom below measured enthalpies on average without the coupling, and 0.03 below with it.", "The hull is built from a list of measured and predicted phases of these elements, in the same method. Most of those were relaxed by a learned potential and then loosely by DFT, which in a few left the potential's cell as it was.", "A label such as Bi1 counts that element's sites, in the structure's order.", "Our list of phases has no other structure of this formula, so none was compared.", "Nd is calculated as trivalent, with its 4f electrons held in the core, so their moment and levels are left out. Its PAW file is pslibrary's, regenerated with an added f projector that was set by agreement with VASP.", "The gap in r²SCAN+rVV10 is usually too narrow, but the 4f levels that are left out, above all Pr's and Tb's, can really lie inside a wide gap, and make the real one narrower still.", "With spin–orbit coupling a gap in r²SCAN+rVV10 is usually too narrow, so it needn't be nearer the real one than the gap without."], "caution": "Some of these results are doubtful; see the notes after them.", "structure": {"cell": {"a": 3.939, "b": 7.883, "c": 16.188}, "sites": [["Nd", "2a", 0, 0, 0], ["Bi", "2a", 0, 0, 0.4913], ["Bi", "4e", 0.5, 0.2467, 0.8429], ["O", "2b", 0.5, 0, 0.4193], ["O", "2b", 0.5, 0, 0.9179], ["O", "4d", 0, 0.2439, 0.4186], ["Br", "2a", 0, 0, 0.2465], ["Br", "2a", 0, 0, 0.7454], ["Br", "4e", 0.5, 0.2387, 0.0904]], "relaxed_in": "r²SCAN+rVV10", "before_relaxation": {"source": "a calculated one, made by putting other elements into a structure from the Materials Project or the Crystallography Open Database and relaxing it with the learned potential PET-OMat", "space_group": "Amm2", "cell": {"a": 3.954, "b": 7.917, "c": 18.703}, "sites": [["Nd", "2a", 0, 0, 0], ["Bi", "2a", 0, 0, 0.4944], ["Bi", "4e", 0.5, 0.2477, 0.8627], ["O", "2b", 0.5, 0, 0.4306], ["O", "2b", 0.5, 0, 0.9296], ["O", "4d", 0, 0.2446, 0.4303], ["Br", "2a", 0, 0, 0.2765], ["Br", "2a", 0, 0, 0.7748], ["Br", "4e", 0.5, 0.2367, 0.0848]]}}, "values": {"formation_energy_eV_per_atom": -1.781, "energy_above_hull_meV_per_atom": 0, "band_gap_eV": 2.7, "gap_is_direct": false, "least_direct_gap_eV": 2.75, "density_g_per_cm3": 7.63, "volume_Å3_per_atom": 20.95, "magnetic_order_without_4f_moments": "none", "formation_energy_with_spin_orbit_eV_per_atom": -1.665, "band_gap_with_spin_orbit_eV": 2.27, "least_direct_gap_with_spin_orbit_eV": 2.33, "dimensions_of_bonding": 2, "is_polar": true, "nearest_neighbours_Å": {"Bi–O": 2.25, "Nd–O": 2.38, "Nd–Br": 3.09, "Bi–Br": 3.19}, "neighbours": {"Nd": "4 O (2 at 2.38 and 2 at 2.41 Å), 5 Br (4 at 3.09 and 1 at 3.99 Å), 6 Bi (4 at 3.76 and 2 at 3.94 Å) and 2 Nd at 3.94 Å [1 more Br at 4.12 Å]", "Bi1": "4 O (2 at 2.25 and 2 at 2.29 Å) and 4 Br at 3.27 Å", "Bi2": "4 O (1 at 2.29, 2 at 2.32 and 1 at 2.35 Å) and 4 Br (2 at 3.19 and 2 at 3.21 Å) [BiO₄Br₄ square antiprism]", "O1": "4 Bi (2 at 2.29 and 2 at 2.35 Å)", "O2": "2 Bi at 2.29 Å and 2 Nd at 2.38 Å", "O3": "3 Bi (1 at 2.25 and 2 at 2.32 Å) and 1 Nd at 2.41 Å", "Br1": "4 Bi at 3.21 Å and 1 Nd at 3.99 Å", "Br2": "4 Bi at 3.19 Å", "Br3": "2 Nd at 3.09 Å and 2 Bi at 3.27 Å"}, "shortest_distances_of_other_pairs_Å": {"Bi–Bi": 3.69}, "lowest_mixture_of_other_formulas": [{"formula": "BiOBr", "space_group": "P4/nmm", "share_of_atoms": 0.75, "formation_energy_eV_per_atom": -1.293, "structure_is_from": "the Materials Project"}, {"formula": "NdOBr", "space_group": "P4/nmm", "share_of_atoms": 0.25, "formation_energy_eV_per_atom": -3.212, "structure_is_from": "the Materials Project"}], "energy_above_that_mixture_meV_per_atom": -9}, "notes_on_the_results": {"notes": ["The crystal's relaxation moved far from the starting structure.", "Through its 4 O and 5 Br, Nd shares faces with 2 Nd and 2 Bi, edges with 4 Bi, and corners with 8 Bi. Through its 4 O and 4 Br, Bi1 shares faces with 2 Nd and 2 Bi, edges with 4 Bi, and corners with 4 Nd. Through its 4 O and 4 Br, Bi2 shares faces with 4 Bi, edges with 2 Nd and 2 Bi, and corners with 2 Nd and 4 Bi.", "The strongest bonds, judged by their lengths, form layers, and the shortest contact between those is Br–Br at 3.72 Å.", "The formation energy is relative to double hcp Nd, rhombohedral Bi, O₂ molecules and solid Br₂.", "Formation energies here have false steps from one lanthanide to the next. In our tests against measurement, and relative to La₂O₃, the sesquioxides in plain r²SCAN are bound too weakly by 0.4 eV for each Pr, 0.25 for Nd and 0.1 for Sm, and too strongly for Tb to Tm. The steps are smaller in alloys. The energy above the hull mostly cancels these steps. These calculations overstate the lanthanides' contraction. In our r²SCAN tests against measured cells, insulators' volumes were typically 2% too large with Pr or Nd and 1 to 2% too small with Dy to Tm, against 0.5% too large with Y, La or Lu.", "No moments survive from a start with parallel spins.", "The band gap is indirect, from the zone-boundary point k = (0.5, 0, 1) to the zone-boundary point k = (0, 0, 1). The least direct gap lies at the zone-boundary point k = (0, 0, 1). Here k is in the reciprocal axes of the conventional cell.", "The earlier builds can't add it with PAW files that hold 4f electrons in the core. The two runs' gaps are 2.27 eV with the coupling and 2.70 eV without it, and the gap that is given adds that change to the ground state's own."]}, "run_times": {"relaxation_and_ground_state": ["The learned potential PET-OMat, first guess at the structure, which DFT may not use (12 atoms): 10 s on 4 vCPUs (AMD EPYC).", "Our DFT code, r²SCAN+rVV10 single point (12 atoms, 32 k-points, spin-polarised): 32 s on 4 vCPUs (Intel Xeon).", "Our DFT code, r²SCAN+rVV10 relaxation, 2 runs (12 atoms, 32 k-points): 17 s (2 steps) and 42 s (9 steps) on 4 vCPUs (Intel Xeon).", "Our DFT code, r²SCAN+rVV10 relaxation (12 atoms, 168 k-points, 2 steps): 8 s on 16 vCPUs (AMD EPYC).", "Our DFT code, r²SCAN+rVV10 single point with band energies (12 atoms, 32 k-points, bands at 65 k-points): 15 s on 16 vCPUs (Intel Xeon).", "Our DFT code, r²SCAN+rVV10 single point with band energies (12 atoms, 32 k-points, bands at 20 k-points): 21 s on 4 vCPUs (Intel Xeon).", "Our DFT code, r²SCAN+rVV10 single point with band energies (12 atoms, 24 k-points, bands at 11 k-points): 26 s on 4 vCPUs (Intel Xeon).", "Our DFT code, r²SCAN+rVV10+SOC single point with band energies (12 atoms, 24 k-points, bands at 11 k-points, with a search for the band edges over many further k-points): 4.5 min on 4 vCPUs (Intel Xeon).", "Together these used 34 vCPU-minutes."]}}